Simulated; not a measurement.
{"formula": "Ag2SeS", "space_group": "Cm", "property": "Bader charges", "method": {"name": "r²SCAN, with Bader's analysis of the density", "program": "our DFT code", "known_error": "In our tests on over 100 crystals, our DFT code's and VASP's mean charges of an element differed by 0.01 e in the median, and by about 0.3 e at most, in perchlorates, where our DFT code's match a calculation with all the electrons."}, "notes": ["A Bader charge is not an oxidation state: in a salt it's usually smaller, and in an alloy it also counts how the atoms share the space.", "Our own script averages the atoms' charges, and gives any maximum of the density on a bond between two like atoms of a non-metal or metalloid to those atoms.", "Electrons between the atoms, as in an electride, count as an atom's unless the density has a maximum there."], "values": {"mean_charges_e": {"Ag": 0.48, "Se": -0.36, "S": -0.59}, "mean_basin_volumes_Å3": {"Ag": 18.5, "Se": 24.2, "S": 21.7}}, "structure": {"cell": {"a": 7.251, "b": 3.707, "c": 6.718, "beta": 113.39}, "sites": [["Ag", "2a", 0, 0, 0], ["Ag", "2a", 0.4855, 0, 0.4767], ["Se", "2a", 0.1788, 0, 0.7372], ["S", "2a", 0.8111, 0, 0.2339]], "relaxed_in": "r²SCAN", "starting_structure": "a calculated one from the Open Quantum Materials Database"}, "ground_state": {"method": "r²SCAN", "program": "our DFT code", "energy_above_hull_meV_per_atom": 55, "magnetic_order": "none"}, "run_times": {"this_property": ["Our DFT code, r²SCAN single point with Bader charges (4 atoms, 2,592 k-points): 17 s on 16 vCPUs (AMD EPYC)."]}}